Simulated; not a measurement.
{"formula": "Nb4AlC3", "space_group": "P6_3/mmc", "property": "the elastic constants, and the bulk, shear and Young's moduli", "method": {"name": "small strains, starting from the crystal as relaxed in optB86b-vdW", "program": "VASP 6.6.1", "run_in": "optB86b-vdW", "as_run": ["VASP strained the relaxed crystal, in optB86b-vdW."], "in_general": "The cell is strained slightly along each independent direction, its atoms are relaxed, and the elastic constants are read from the stresses, in the ground state's own method and magnetic order. The moduli are Hill's means for a dense polycrystal at 0 K. They say how a perfect crystal gives at first, and nothing of when it yields or breaks. Our DFT code, VASP or ABINIT gives the forces and stresses, and our own scripts fit the constants to them. Outside our DFT code they also relax the atoms, and they correct VASP's stress for its cutoff."}, "notes": ["VASP strained the relaxed crystal, in optB86b-vdW."], "caution": "Some of these results are doubtful; see the notes after them.", "values": {"bulk_modulus_in_GPa": 223, "shear_modulus_in_GPa": 150, "Young's_modulus_in_GPa": 367}, "structure": {"cell": {"a": 3.137, "c": 24.241}, "sites": [["Nb", "4e", 0, 0, 0.1571], ["Nb", "4f", "1/3", "2/3", 0.0551], ["Al", "2c", "1/3", "2/3", 0.25], ["C", "2a", 0, 0, 0], ["C", "4f", "1/3", "2/3", 0.6084]], "relaxed_in": "optB86b-vdW", "starting_structure": "a calculated one from the Materials Project"}, "notes_on_the_results": {"notes": ["Elastic constants in GPa (atoms relaxed under strains of about 2%, x along a and y in the plane of a and b): C₁₁ = 432, C₁₂ = 128, C₁₃ = 135, C₃₃ = 351, C₄₄ = 165.", "A polycrystal, by Hill's mean: bulk modulus 223 GPa, shear modulus 150 GPa, Young's modulus 367 GPa, Poisson's ratio 0.23.", "A strain moves atoms by up to 0.07 Å, so a constant may depend on the strain's size."]}, "run_times": {"this_calculation": ["The learned potential PET-OMat, finite-difference Hessian to precondition DFT's relaxation, 5 runs (16 atoms): 9 to 12 s each on 4 vCPUs (AMD EPYC), summing to 54 s.", "VASP, optB86b-vdW relaxation in a fixed cell for the elastic constants, 5 runs (16 atoms, 972 k-points): from 3.6 min (2 steps) to 43 min (4 steps) on 32 vCPUs (AMD EPYC), summing to 88 min.", "VASP, optB86b-vdW single point for the elastic constants (16 atoms, 972 k-points): 3.1 min on 32 vCPUs (AMD EPYC).", "Together these used 48 vCPU-hours."]}}